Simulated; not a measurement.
{"material": "amorphous SiO₂/largely crystalline HfO₂ with an oxide layer of 75% Tc and 25% Nb", "family": "dipole layers between amorphous silica and largely crystalline hafnia", "design": {"dopant": "Nb", "codopant": "Tc", "share": 75}, "added_cations_1e14_per_cm2": {"Nb": 1.81, "Tc": 5.44}, "method": "Learned potentials made this structure. NEP89 quenched the two films, and PET-MAD relaxed them, and then, with every mass set to 25 u, melted the middle of the stack at 5000 K, held it at 3200 K for 4.5 ps, cooled it to 1400 K in 9 ps and then to 100 K, and relaxed it. r²SCAN at 500 eV (PAW, Γ point, dipole correction) then relaxed it for up to 12 steps, towards 0.12 eV/Å. Atoms tagged 0 stayed where the potentials put them, and those tagged 2 moved as one body. The undoped stacks' and crystalline oxides' values were calculated beforehand in the DFT code, with the same PAW files. A threshold shift is the vacuum step of a blank, which is the same stack with a layer of HfO₂, less this stack's. In trials with Tc alone, no chain of bonds joined the silica to the hafnia in 8 of 11 cells. The shift of such a cell is that of two separate faces with the oxide between them, and not of a bonded gate stack.", "check_against_measurements": "This method missed its check: for six elements, differences between mean shifts were 0.32 V off, where 0.25 was allowed and predicting no change gives 0.44. That supports a large change's direction, and not its size. The other quantities are unchecked. No measured shift was compared for Nb. No measured shift was compared for Tc.", "limits": "There is no silicon channel, gate metal or fixed charge, and the layer was put at the interface by hand. The potentials have no explicit long-range electrostatics. PET-MAD's energies favour large dipoles more than r²SCAN's do, so it probably exaggerates differences between layers. The slab's free faces can set its gap. The melt's height is fixed by an assumed volume for each oxide, which the added thickness mostly repeats.", "note": "This is one small glass. Its step scatters from glass to glass by 0.6 to 1.2 V, depending on the layer, so only the mean of many is a prediction. A state's shares are as the DFT code divides it among the atoms, and another division would give other shares.", "zero_of_the_shifts": "The blank only adds HfO₂ to HfO₂, which should shift nothing, yet its vacuum step lies 0.26 ± 0.05 V from that of the stack with no layer, for an unknown cause. So the zero of these shifts is unsure by about that much, and those from the blank were mostly more negative than the measured ones.", "r2SCAN": {"vacuum_step_hafnia_less_silica_eV": -1.669, "slab_gap_eV": 2.175, "highest_filled_state_shares": {"Si": 0.0, "O": 0.95, "Hf": 0.05, "Tc": 0.0, "Nb": 0.0}, "lowest_empty_state_shares": {"Si": 0.0, "O": 0.48, "Hf": 0.01, "Tc": 0.48, "Nb": 0.03}, "threshold_shift_V": 0.421, "largest_force_left_eV_per_angstrom": 0.401, "dopants": {"Nb": {"effective_coordination_number": 4.88, "oxygen_bond_angstrom": 1.929, "share_of_its_oxygens_on_Si": 0.2, "share_of_its_oxygens_on_Hf": 0.3}, "Tc": {"effective_coordination_number": 3.87, "oxygen_bond_angstrom": 1.714, "share_of_its_oxygens_on_Si": 0.08, "share_of_its_oxygens_on_Hf": 0.17}}, "Si_O_Si_bridges": 46, "oxygens_on_one_Si": 4, "O_O_bonds": 0}, "structure_from_the_learned_potentials": {"cell_angstrom": [10.5, 10.5, 32.0], "elements": "Si O O O O O O Si O Si O O Si O Si Si O O O O O O O Si O Si Si Si O Si O O Si O Si O O O Si Si O O O O O O Si Si O O O O O O Si Si O O O O O Si Si O O O O Si O Si O Si Hf O O Hf O O Hf Hf Hf O O Hf O O Hf O O O O O O Hf Hf O O Hf O O O O O O O O Hf O O Hf O O Hf Hf O O Hf O O O O O O Hf O Hf O O O Hf O O O Hf Hf Hf Hf O O O O O Hf Hf O O O O Tc O O O O O O Tc O O O O O Tc Tc O O O Tc O O Nb O O Nb O O Tc O O", "tags": "1110101010101110100110010101011000111110100101100001110011010011010000012111122211122211212122121112111211122212212212112221211112122121212122221111111111111111111111111111111111", "positions_angstrom": [[8.55, 3.779, 11.77], [0.812, 1.696, 12.471], [0.217, 6.376, 14.234], [4.388, 4.452, 6.285], [2.77, 8.554, 12.213], [7.135, 4.186, 6.218], [1.363, 4.131, 13.502], [8.097, 5.47, 6.594], [7.834, 1.981, 18.196], [2.338, 1.19, 6.03], [6.513, 1.06, 10.038], [5.652, 2.505, 7.663], [5.87, 7.775, 9.763], [6.878, 6.576, 10.156], [0.524, 5.418, 12.943], [0.326, 8.301, 8.654], [8.272, 9.993, 11.569], [5.387, 7.601, 8.263], [7.51, 8.94, 7.196], [7.487, 3.5, 12.947], [4.515, 8.018, 10.601], [2.685, 3.723, 7.997], [7.8, 0.941, 7.787], [0.177, 1.723, 10.968], [9.202, 10.196, 5.641], [6.178, 2.523, 13.216], [0.176, 9.542, 5.972], [1.469, 7.917, 11.452], [9.549, 5.746, 5.893], [3.93, 1.814, 11.175], [0.081, 8.618, 11.976], [5.148, 8.707, 6.001], [6.307, 1.23, 8.434], [0.181, 9.492, 7.586], [4.097, 9.268, 11.568], [4.277, 2.287, 20.883], [9.496, 8.469, 9.602], [3.003, 2.848, 11.997], [7.309, 5.255, 9.324], [5.132, 10.328, 6.257], [9.645, 4.869, 12.286], [1.743, 5.409, 6.057], [5.978, 4.854, 8.499], [1.344, 6.33, 11.863], [0.517, 6.892, 7.864], [3.658, 2.103, 9.605], [1.924, 2.64, 13.164], [0.481, 6.482, 6.29], [0.49, 7.967, 5.505], [2.345, 2.781, 5.572], [3.814, 0.568, 5.712], [6.751, 9.096, 9.817], [1.52, 8.212, 9.82], [9.273, 2.453, 11.207], [2.765, 4.144, 6.427], [6.256, 7.944, 6.932], [7.748, 4.243, 10.46], [5.616, 9.768, 12.057], [8.501, 5.274, 8.169], [3.492, 0.245, 11.245], [6.557, 0.323, 5.594], [7.849, 10.387, 6.525], [6.781, 10.205, 10.968], [10.474, 0.231, 10.428], [1.267, 0.123, 5.4], [1.054, 2.468, 9.809], [5.297, 0.058, 7.883], [2.272, 2.344, 8.743], [1.971, 1.234, 7.613], [5.749, 4.013, 7.108], [7.004, 6.656, 6.314], [9.642, 9.428, 10.923], [9.964, 2.274, 26.165], [4.596, 7.569, 22.485], [7.113, 3.891, 22.806], [0.68, 5.82, 22.509], [9.445, 2.167, 20.988], [3.566, 4.023, 26.591], [2.124, 7.522, 25.07], [4.715, 5.771, 26.158], [3.145, 4.052, 21.172], [7.076, 9.328, 20.985], [7.279, 10.359, 15.959], [9.962, 5.773, 26.173], [5.964, 5.772, 24.573], [6.006, 0.521, 26.539], [0.411, 2.32, 22.451], [1.866, 4.059, 22.905], [8.815, 7.524, 26.6], [2.645, 4.0, 19.063], [8.818, 0.53, 26.6], [4.394, 9.476, 20.756], [8.816, 4.022, 26.595], [4.713, 9.269, 26.163], [8.418, 0.465, 21.434], [0.714, 9.267, 24.588], [2.834, 0.384, 19.157], [8.293, 7.715, 21.207], [8.788, 4.483, 19.13], [0.757, 4.025, 26.538], [4.598, 4.051, 22.679], [6.455, 4.723, 15.827], [6.177, 3.733, 19.419], [3.242, 9.27, 24.776], [4.376, 5.738, 20.83], [7.376, 5.822, 21.047], [3.194, 7.546, 20.963], [8.493, 2.274, 24.776], [0.758, 0.523, 26.538], [7.379, 7.524, 25.066], [9.845, 4.292, 22.167], [3.566, 7.521, 26.59], [9.965, 9.273, 26.175], [5.748, 5.792, 22.374], [8.492, 9.276, 24.789], [3.238, 5.772, 24.774], [3.033, 0.594, 21.282], [0.721, 2.272, 24.582], [1.89, 7.53, 22.939], [7.082, 0.528, 22.968], [0.712, 5.776, 24.586], [3.245, 2.27, 24.781], [6.007, 4.028, 26.538], [5.629, 2.26, 22.467], [3.567, 0.52, 26.594], [5.668, 9.322, 22.451], [1.81, 0.526, 22.93], [4.525, 0.537, 22.75], [0.885, 4.363, 16.863], [7.38, 0.524, 25.072], [9.585, 9.371, 20.953], [8.491, 5.775, 24.785], [6.006, 7.518, 26.534], [8.193, 3.818, 21.053], [7.377, 4.025, 25.066], [0.518, 9.246, 22.459], [4.713, 2.272, 26.17], [1.899, 9.238, 21.047], [5.967, 2.278, 24.588], [8.886, 7.318, 19.204], [0.756, 7.524, 26.548], [5.967, 9.268, 24.581], [2.128, 4.021, 25.065], [2.13, 0.52, 25.067], [1.789, 2.296, 21.057], [0.249, 2.513, 18.71], [9.408, 10.051, 14.219], [7.204, 1.138, 13.369], [0.836, 7.607, 15.492], [6.982, 1.99, 20.858], [9.844, 0.522, 22.845], [5.729, 0.414, 19.022], [8.983, 1.967, 15.459], [5.353, 2.114, 11.885], [3.78, 3.87, 15.878], [8.235, 0.613, 14.781], [5.349, 2.004, 14.618], [8.926, 5.93, 16.742], [5.237, 2.333, 17.326], [1.833, 6.845, 16.608], [1.742, 8.823, 14.778], [8.276, 5.95, 18.279], [1.528, 3.248, 17.934], [3.545, 8.064, 18.897], [1.85, 5.879, 20.904], [5.204, 4.142, 13.423], [4.983, 4.837, 15.026], [4.112, 10.488, 16.673], [6.618, 6.122, 18.143], [4.113, 9.799, 18.594], [10.078, 8.329, 16.342], [2.391, 1.985, 17.055], [3.932, 1.68, 15.808], [2.606, 1.842, 14.423], [4.491, 6.435, 14.911], [6.266, 2.149, 18.737], [9.86, 7.36, 22.41], [7.09, 7.581, 22.918]]}, "structure_after_r2SCAN": {"cell_angstrom": [10.5, 10.5, 32.0], "elements": "Si O O O O O O Si O Si O O Si O Si Si O O O O O O O Si O Si Si Si O Si O O Si O Si O O O Si Si O O O O O O Si Si O O O O O O Si Si O O O O O Si Si O O O O Si O Si O Si Hf O O Hf O O Hf Hf Hf O O Hf O O Hf O O O O O O Hf Hf O O Hf O O O O O O O O Hf O O Hf O O Hf Hf O O Hf O O O O O O Hf O Hf O O O Hf O O O Hf Hf Hf Hf O O O O O Hf Hf O O O O Tc O O O O O O Tc O O O O O Tc Tc O O O Tc O O Nb O O Nb O O Tc O O", "tags": "1110101010101110100110010101011000111110100101100001110011010011010000012111122211122211212122121112111211122212212212112221211112122121212122221111111111111111111111111111111111", "positions_angstrom": [[8.466, 3.899, 11.805], [0.818, 1.674, 12.347], [0.233, 6.546, 14.201], [4.388, 4.452, 6.285], [2.745, 8.585, 12.185], [7.135, 4.186, 6.218], [1.095, 4.232, 13.238], [8.097, 5.47, 6.594], [7.094, 3.447, 18.288], [2.338, 1.19, 6.03], [6.467, 1.098, 10.051], [5.652, 2.505, 7.663], [5.869, 7.805, 9.757], [6.896, 6.62, 10.13], [0.336, 5.612, 12.865], [0.326, 8.301, 8.654], [8.229, 10.074, 11.592], [5.387, 7.601, 8.263], [7.51, 8.94, 7.196], [7.505, 3.422, 13.012], [4.519, 8.072, 10.596], [2.685, 3.723, 7.997], [7.8, 0.941, 7.787], [0.116, 1.807, 10.885], [9.202, 10.196, 5.641], [6.134, 2.585, 13.283], [0.176, 9.542, 5.972], [1.42, 8.045, 11.418], [9.549, 5.746, 5.893], [3.902, 1.861, 11.205], [0.086, 8.833, 11.947], [5.148, 8.707, 6.001], [6.307, 1.23, 8.434], [0.181, 9.492, 7.586], [4.083, 9.301, 11.582], [3.36, 3.834, 20.858], [9.494, 8.484, 9.613], [2.978, 2.953, 11.966], [7.296, 5.275, 9.321], [5.132, 10.328, 6.257], [9.386, 5.14, 12.308], [1.743, 5.409, 6.057], [5.978, 4.854, 8.499], [1.171, 6.466, 11.764], [0.517, 6.892, 7.864], [3.644, 2.093, 9.621], [1.769, 2.794, 13.0], [0.481, 6.482, 6.29], [0.49, 7.967, 5.505], [2.345, 2.781, 5.572], [3.814, 0.568, 5.712], [6.752, 9.129, 9.811], [1.526, 8.312, 9.792], [9.33, 2.676, 11.227], [2.765, 4.144, 6.427], [6.256, 7.944, 6.932], [7.611, 4.263, 10.503], [5.603, 9.8, 12.058], [8.501, 5.274, 8.169], [3.474, 0.292, 11.312], [6.557, 0.323, 5.594], [7.849, 10.387, 6.525], [6.746, 10.235, 10.961], [10.291, 0.363, 10.291], [1.267, 0.123, 5.4], [1.034, 2.531, 9.76], [5.297, 0.058, 7.883], [2.272, 2.344, 8.743], [1.971, 1.234, 7.613], [5.749, 4.013, 7.108], [7.004, 6.656, 6.314], [9.586, 9.529, 10.876], [9.006, 3.828, 26.116], [3.667, 9.112, 22.443], [6.179, 5.451, 22.739], [-0.264, 7.35, 22.46], [8.529, 3.727, 20.911], [2.608, 5.577, 26.543], [1.166, 9.075, 25.021], [3.757, 7.325, 26.109], [2.224, 5.586, 21.125], [6.155, 10.878, 20.944], [7.083, 10.525, 16.385], [9.004, 7.327, 26.125], [5.006, 7.326, 24.524], [5.048, 2.075, 26.49], [-0.53, 3.886, 22.388], [0.921, 5.599, 22.86], [7.857, 9.078, 26.552], [1.803, 5.344, 18.98], [7.86, 2.084, 26.551], [3.515, 11.018, 20.723], [7.858, 5.576, 26.546], [3.755, 10.823, 26.115], [7.507, 2.022, 21.379], [-0.244, 10.82, 24.54], [1.996, 1.923, 19.09], [7.356, 9.267, 21.128], [7.96, 6.128, 19.073], [-0.201, 5.579, 26.489], [3.654, 5.597, 22.641], [6.169, 5.602, 15.362], [5.387, 5.271, 19.407], [2.284, 10.824, 24.727], [3.457, 7.267, 20.788], [6.437, 7.378, 21.0], [2.245, 9.043, 20.947], [7.535, 3.828, 24.727], [-0.2, 2.077, 26.49], [6.421, 9.077, 25.018], [8.905, 5.848, 22.099], [2.608, 9.075, 26.542], [9.007, 10.827, 26.127], [4.823, 7.333, 22.325], [7.534, 10.829, 24.74], [2.28, 7.326, 24.726], [2.105, 2.15, 21.238], [-0.237, 3.826, 24.534], [0.947, 9.068, 22.882], [6.154, 2.073, 22.922], [-0.246, 7.33, 24.538], [2.287, 3.824, 24.733], [5.049, 5.582, 26.49], [4.701, 3.808, 22.427], [2.609, 2.073, 26.546], [4.757, 10.864, 22.42], [0.869, 2.078, 22.877], [3.589, 2.076, 22.705], [0.023, 5.591, 16.809], [6.422, 2.078, 25.023], [8.666, 10.922, 20.908], [7.533, 7.328, 24.737], [5.048, 9.072, 26.486], [7.263, 5.385, 20.957], [6.419, 5.579, 25.018], [-0.41, 10.796, 22.397], [3.755, 3.826, 26.122], [1.001, 10.793, 21.015], [5.009, 3.832, 24.539], [7.768, 8.95, 19.082], [-0.202, 9.078, 26.499], [5.009, 10.822, 24.533], [1.17, 5.575, 25.017], [1.172, 2.074, 25.019], [0.862, 3.836, 21.014], [-0.284, 3.516, 18.464], [8.978, 9.821, 14.512], [6.889, 1.143, 13.752], [1.062, 7.715, 15.432], [6.069, 3.544, 20.849], [8.909, 2.083, 22.793], [4.875, 2.029, 19.086], [8.97, 1.865, 15.575], [5.309, 2.139, 11.973], [3.49, 4.782, 14.965], [8.008, 0.575, 15.081], [5.176, 2.721, 14.637], [8.041, 7.537, 16.634], [4.602, 3.859, 17.224], [2.384, 6.978, 16.181], [1.658, 9.041, 14.615], [7.345, 7.513, 18.14], [0.869, 4.494, 17.763], [2.6, 9.546, 18.922], [0.926, 7.388, 20.855], [5.351, 4.639, 12.873], [4.911, 5.58, 14.237], [3.634, 11.803, 16.83], [5.692, 7.464, 17.912], [3.273, 11.253, 18.696], [10.539, 8.322, 16.621], [1.946, 3.543, 16.734], [3.587, 2.81, 15.694], [2.359, 2.225, 14.409], [4.56, 7.148, 13.74], [5.493, 3.676, 18.722], [8.934, 8.888, 22.304], [6.164, 9.139, 22.865]]}, "run_times": ["melt and quench of 2 cells with the learned potential PET-MAD, 64 runs (178 atoms): 2,289 to 5,426 s each on 4 vCPUs (AMD EPYC, Intel Xeon).", "r²SCAN relaxation, 127 runs (178 atoms): 216 to 880 s each on 16 vCPUs (AMD EPYC, Intel Xeon).", "HSE06 single point, 4 runs (178 atoms): 954 to 1,669 s each on 16 vCPUs (AMD EPYC, Intel Xeon)."]}